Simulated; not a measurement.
{"formula": "RbMnGaF6", "space_group": "P312", "property": "refractive index and optical absorption", "method": {"name": "r²SCAN+U by independent particles, moved to HSE06's gap, without excitons, local fields, phonons or spin–orbit coupling", "program": "dft", "known_error": "We have no test on magnets, and in our tests on 54 other crystals with direct gaps over 1.2 eV, it missed the refractive index measured below the gap by 3% on average."}, "notes": ["In a magnet one shift for all transitions is crude, and those within an ion's own shell, which colour many such crystals, are missing.", "The onsets share the error of HSE06's gap. We have no test on such salts of divalent manganese, and in our tests on ten ionic halides without moments, to which it gave 4 to 6 eV, HSE06 was 1.1 to 2.6 eV narrower than the measured band gap.", "The remaining notes are on the crystal's structure and ground state.", "In our tests on five chlorides and bromides, the gap in r²SCAN with a U was up to 1.5 eV too narrow. We have tested no fluoride, whose gap may be several eV too narrow.", "r²SCAN+U can choose the wrong magnetic order, or give one to a crystal that really has none."], "caution": "The crystal's structure or ground state is in some doubt; see the notes after the results.", "values": {"refractive_index_at_long_wavelengths": 1.4, "electronic_permittivity": 1.95, "refractive_index_at_589_nm": 1.4, "refractive_index_at_589_nm_by_polarisation": {"across c": 1.41, "along c": 1.4}, "birefringence_at_long_wavelengths": 0.01, "birefringence_at_589_nm": 0.011, "abbe_number": 89, "onset_of_direct_absorption_at_1_per_μm_eV": 7.21, "onset_above_band_gap_eV": 2.13, "onset_of_direct_absorption_at_10_per_μm_eV": 8.87, "direct_absorption_at_589_nm_per_μm": 0, "efficiency_of_an_ideal_solar_cell_0.5_μm_thick_by_direct_absorption_percent": 0.0}, "structure": {"cell": {"a": 5.431, "c": 5.972}, "sites": [["Rb", "1a", 0, 0, 0], ["Mn", "1d", "1/3", "2/3", 0.5], ["Ga", "1f", "2/3", "1/3", 0.5], ["F", "6l", 0.3956, 0.0305, 0.6807]], "relaxed_in": "r²SCAN+U (U = 1.7 eV on Mn)", "starting_structure": "a calculated one from the Alexandria database"}, "ground_state": {"method": "r²SCAN+U", "program": "dft", "energy_above_hull_meV_per_atom": 11, "magnetic_order": "ferromagnetic", "kind_of_order_is_decided_in_this_method": false}, "notes_on_the_results": {"notes": ["Every transition is moved up by 1.14 eV, which makes the least direct gap 5.08 eV, as in HSE06. That is also its band gap.", "The transition across r²SCAN+U's least direct gap, at Γ, is weak: its Kane energy 2|p|²/m is 0.02 eV, as a mean over polarisations (0.04 across c and 0.00 along c). That is summed over the 2 transitions within about 0.03 eV of the lowest. No transition at that point up to 3.0 eV higher has a mean Kane energy of 1 eV.", "Direct absorption that is under 1 per μm, but can still matter in a thick piece, begins at the least direct gap of 5.08 eV.", "Some polarisation reaches 1 per μm at 7.09 eV, and at 8.20 eV all of them do, a spread of 1.11 eV. By axis, it is first reached at 7.09 eV across c and 8.20 eV along c. In between, the strongest absorption falls back to 1.2 per μm, at 7.80 eV.", "Up to 12 eV, the mean ε₂, smoothed by 0.1 eV, has peaks of 1.4 at 10.9 eV and 1.3 at 11.6 eV.", "The remaining notes are on the crystal's structure and ground state.", "The magnetic order is undecided, since the lowest states are too close to rank with confidence.", "The gap depends on the order: in r²SCAN+U and on the same k-points, another state, with opposed spins and no net moment, has a gap that is 0.14 eV wider."]}, "run_times": {"this_property": ["HSE06 single point with band energies (9 atoms, 4×4×4 k-mesh, bands at 1 k-point, spin-polarised): 26 s on 16 vCPUs (Intel Xeon).", "r²SCAN+U single point with independent-particle optics (9 atoms, 384 k-points, 79 bands, k·p interpolation between the k-points, spin-polarised): 1.7 min on 4 vCPUs (AMD EPYC).", "r²SCAN+U single point with independent-particle optics (9 atoms, 384 k-points, 1 k-point for the optics, 23 empty bands, spin-polarised): 1.8 min on 4 vCPUs (Intel Xeon).", "Together these used 21 vCPU-minutes."]}}